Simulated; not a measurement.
{"formula": "Na6MnS4", "space_group": "P6_3mc", "property": "piezoelectric response", "method": {"name": "r²SCAN, from the Berry phases and stresses of strained cells, the Born charges and the vibrations at Γ, at 0 K, with those charges from Berry phases, and with the electronic permittivity in HSE06, in its magnetic order and averaged over that order's domains", "program": "dft", "known_error": "In our tests of r²SCAN on three crystals like wurtzite, d₃₃ was 2 to 20% from the measured one, and a soft crystal's coefficients, or those whose electrons' and atoms' parts largely cancel, can be much further off; none of those tests was on a magnet."}, "notes": ["The coefficients are the independent ones of one structural domain, in Voigt's notation, with x along a and y in the plane of a and b. e is for a held strain, and d for a free crystal. Both change sign in the inverted crystal.", "The remaining notes are on the crystal's structure and ground state.", "r²SCAN can choose the wrong magnetic order, or give one to a crystal that really has none."], "caution": "Some of these results are doubtful; see the notes after them.", "values": {"largest_longitudinal_e_C_per_m2": 0.35, "largest_longitudinal_d_pC_per_N": 9.7, "largest_shear_d_pC_per_N": 12.6, "size_of_hydrostatic_d_pC_per_N": 1.8, "largest_longitudinal_g_mV_m_per_N": 130, "largest_thickness_coupling_k2_percent": 3.3, "largest_shear_thickness_coupling_k2_percent": 4.0, "largest_clamped_film_e31f_C_per_m2": 0.28, "largest_harvesting_figure_GPa": 1.1, "e_C_per_m2": {"e15": 0.14, "e31": 0.15, "e33": -0.35}, "d_pC_per_N": {"d15": 9.3, "d31": 4.0, "d33": -9.7}, "elastic_constants_GPa": {"C11": 55.6, "C12": 29.7, "C13": 19.5, "C33": 52.2, "C44": 14.5}}, "structure": {"cell": {"a": 8.956, "c": 6.919}, "sites": [["Na", "6c", 0.1464, 0.8536, 0], ["Na", "6c", 0.4679, 0.5321, 0.3312], ["Mn", "2b", "1/3", "2/3", 0.7137], ["S", "2b", "1/3", "2/3", 0.0617], ["S", "6c", 0.1862, 0.8138, 0.6049]], "relaxed_in": "r²SCAN", "starting_structure": "a measured one from the Crystallography Open Database"}, "ground_state": {"method": "r²SCAN", "program": "dft", "energy_above_hull_meV_per_atom": 0, "magnetic_order": "antiferromagnetic"}, "notes_on_the_results": {"notes": ["Those differ slightly, which adds to the error of any difference between the runs, and can by itself fail a check.", "Perturbation theory here doesn't take r²SCAN with spin, so the electronic permittivity, on which k² and g rest in part, is HSE06's. The field's k-mesh was a little too coarse. So HSE06's response is corrected by half of the change that PBEsol+U shows from that mesh to a converged one, since HSE06's electronic permittivity changed by about that share in our tests. Uncorrected, the mean electronic permittivity is 3.52. In our tests HSE06's electronic permittivity was 5% below the measured one in MnO, and 7 to 25% below PBEsol+U's in four oxides.", "The longitudinal e is largest in size along c, at −0.35 C/m². Of that, −0.12 comes from the electrons with the atoms held, and −0.23 from the atoms' shifts, to which the vibration at 195 cm⁻¹ (63% Na and 36% S, by kinetic energy) gives −0.28.", "A plate's most nearly longitudinal thickness vibration has a coupling k² of up to 3.3%, with the plate's normal along c. Along it, the static permittivity with the cell held is 8.0, and the stiffness against stretching is 52 GPa. A shear thickness vibration's k² is up to 4.0%, with the normal along any direction 32° from c. Its motion is along (x, y, z) = (0.86, 0.00, −0.51) if the normal lies between x and z, with an e of 0.22 C/m² in size and a stiffness at zero field of 16.7 GPa. The static permittivity along that normal is 7.9.", "In a film that its substrate holds in the plane, the transverse coefficient e₃₁,f, which is the charge on its faces for a stretch in the plane, is up to 0.28 C/m² in size, with the film's normal along c. With that normal, e₃₁,f is +0.28 C/m² for any stretch in the plane. Of the +0.28, +0.09 comes from the electrons with the atoms held, and +0.19 from the atoms' shifts, to which the vibration at 195 cm⁻¹ (63% Na and 36% S, by kinetic energy) gives +0.22. The harvesting figure e₃₁,f²/ε is up to 1.1 GPa, with the normal along c, where the film's relative permittivity is 8.2.", "In size, the largest longitudinal d is 9.7 pC/N, along c. The largest voltage coefficient g of a plate with electrodes on its faces, which is d over the free crystal's permittivity, both along its normal, is 130 mV m/N, along c. The largest shear coefficient of any cut is 12.6 pC/N in size, with the field along any direction 31° from c, and the shear in a plane that contains the field. The hydrostatic coefficient, which is the polarisation that an equal pressure on all sides gives, is 1.8 pC/N in size. For a field along the polar axis, in whichever sense gives the larger result, the least of the three principal strain coefficients is −4.0 pC/N.", "For comparison, the crystal was relaxed again and calculated wholly in PBEsol, with a U of 3.9 eV on Mn. Its volume there is 0.2% larger. Its gap on the k-mesh is then 2.09 eV. That gives a largest longitudinal e of 0.33 C/m² and d of 10.2 pC/N. That relaxation, and any run in PBEsol with phonons or Berry phases, count in this record's times, but not in its values.", "The remaining notes are on the crystal's structure and ground state.", "Learned potentials relaxed some other structures of this formula and put them higher, and DFT didn't calculate them, so one may still be lower.", "Without a U, the gap in r²SCAN of a compound with moments on an open d shell can be several times too narrow."]}, "run_times": {"this_property": ["r²SCAN finite-difference Γ-point phonons with their ground state (44 atoms, 3×3×3 k-mesh, spin-polarised): 82 min on 16 vCPUs (AMD EPYC).", "r²SCAN single point with Berry-phase polarisation, 86 runs (44 atoms, spin-polarised): from 38 s (3×3×3 k-mesh) to 4.1 min (4×4×4 k-mesh) on 16 vCPUs, summing to 2.9 h.", "HSE06 single point (44 atoms, 8 k-points, spin-polarised): 2.6 min on 16 vCPUs (AMD EPYC).", "HSE06 DFPT permittivity and Born charges with their ground state (44 atoms, 8 k-points, spin-polarised): 1.9 h on 32 vCPUs (AMD EPYC).", "PBEsol+U single point, 3 runs (44 atoms, spin-polarised): from 24 s (16 k-points) to 59 s (45 k-points) on 16 vCPUs (AMD EPYC), summing to 2.2 min.", "PBEsol+U single point with band energies, 4 runs (44 atoms, 45 k-points, spin-polarised): from 72 s (bands at 11 k-points) to 2.7 min (bands at 50 k-points) on 16 vCPUs (AMD EPYC), summing to 7.5 min.", "PBEsol+U DFPT permittivity and Born charges with their ground state (44 atoms, 8 k-points, spin-polarised): 8.8 min on 16 vCPUs (AMD EPYC).", "PBEsol+U DFPT permittivity and Born charges with their ground state (44 atoms, 3×3×3 k-mesh, further k-points of its own for the field's response, spin-polarised): 6.1 min on 16 vCPUs (AMD EPYC).", "PBEsol+U relaxation (44 atoms, 16 k-points, spin-polarised, 4 steps): 36 s on 16 vCPUs (AMD EPYC).", "PBEsol+U DFPT Γ-point phonons, permittivity and Born charges with their ground state (44 atoms, 3×3×3 k-mesh, further k-points of its own for the field's response, spin-polarised): 40 min on 16 vCPUs (AMD EPYC).", "PBEsol+U single point with Berry-phase polarisation, 9 runs (44 atoms, 3×3×3 k-mesh, spin-polarised): 35 to 63 s each on 16 vCPUs (AMD EPYC), summing to 6.7 min.", "Together these used 149 vCPU-hours."]}}